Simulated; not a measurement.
{"formula": "Ba3Pd4In2", "space_group": "C2/m", "property": "Bader charges", "method": {"name": "r²SCAN, with Bader's analysis of the density", "program": "our DFT code", "known_error": "In our tests on over 100 crystals, our DFT code's and VASP's mean charges of an element differed by 0.01 e in the median, and by about 0.3 e at most, in perchlorates, where our DFT code's match a calculation with all the electrons."}, "notes": ["Sites are numbered by element in the order of the structure's list, and are given only where an element's atoms differ by 0.05 e or more.", "A Bader charge is not an oxidation state: in a salt it's usually smaller, and in an alloy it also counts how the atoms share the space.", "Our own script averages the atoms' charges, and gives any maximum of the density on a bond between two like atoms of a non-metal or metalloid to those atoms.", "Electrons between the atoms, as in an electride, count as an atom's unless the density has a maximum there."], "values": {"mean_charges_e": {"Ba": 1.21, "Pd": -0.97, "In": 0.13}, "charges_of_unlike_sites_e": {"Ba1": 1.26, "Ba2": 1.19}, "mean_basin_volumes_Å3": {"Ba": 27.3, "Pd": 28.1, "In": 25.2}}, "structure": {"cell": {"a": 12.432, "b": 4.584, "c": 9.231, "beta": 111.43}, "sites": [["Ba", "2a", 0, 0, 0], ["Ba", "4i", 0.3737, 0, 0.2932], ["Pd", "4i", 0.0936, 0, 0.4343], ["Pd", "4i", 0.2814, 0, 0.926], ["In", "4i", 0.325, 0, 0.6549]], "relaxed_in": "r²SCAN", "starting_structure": "a calculated one from the Alexandria database"}, "ground_state": {"method": "r²SCAN", "program": "our DFT code", "energy_above_hull_meV_per_atom": 51, "magnetic_order": "none"}, "notes_on_the_results": {"notes": ["The remaining notes are on the crystal's structure and ground state.", "Another structure of this formula, one from Alexandria in space group C2/m too but with its atoms arranged differently, lies 39 meV per atom below the crystal."]}, "run_times": {"this_property": ["Our DFT code, r²SCAN single point with Bader charges (9 atoms, 480 k-points): 22 s on 16 vCPUs (Intel Xeon)."]}}